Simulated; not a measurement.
{"formula": "Y3SnS2", "space_group": "P-3m1", "property": "electric field gradients and quadrupole couplings", "method": {"name": "r²SCAN", "program": "dft", "known_error": "In our tests on 74 crystals, 83 quadrupole couplings of various elements lay typically 10% from the measured ones, and within 25% four times in five, though small ones can be far off."}, "notes": ["The gradients are for atoms at rest. Vzz is the tensor's principal value of largest size. A coupling is the size of eQVzz/h, for the isotope's tabulated quadrupole moment Q (Stone, IAEA, INDC(NDS)-0833, 2021). A site's number counts its element's sites in the structure's order.", "Spin–orbit coupling is left out, which can move the gradients at and beside Sn. In our tests it moved some heavy elements' by next to nothing, and Bi's in Bi₂Se₃ by over half."], "caution": "Some of these results are doubtful; see the notes after them.", "values": {"sites": {"Y1": {"Vzz_1e21_V_per_m2": 0.62, "asymmetry": 0.0}, "Y2": {"Vzz_1e21_V_per_m2": 0.16, "asymmetry": 0.0}, "Sn": {"Vzz_1e21_V_per_m2": -16.2, "asymmetry": 0.0}, "S": {"Vzz_1e21_V_per_m2": -0.89, "asymmetry": 0.0, "Vzz_axis": "along c", "isotope": "33S", "quadrupole_coupling_size_MHz": 1.49, "highest_NQR_line_MHz": 0.744}}}, "structure": {"cell": {"a": 3.99, "c": 10.368}, "sites": [["Y", "1a", 0, 0, 0], ["Y", "2d", "1/3", "2/3", 0.3042], ["Sn", "1b", 0, 0, 0.5], ["S", "2d", "1/3", "2/3", 0.8477]], "relaxed_in": "r²SCAN", "starting_structure": "a guess, made by putting other elements into another crystal's structure, and relaxing or resizing it with learned potentials"}, "ground_state": {"method": "r²SCAN", "program": "dft", "energy_above_hull_meV_per_atom": 86, "magnetic_order": "none"}, "notes_on_the_results": {"notes": ["By Löwdin's projections, S's p orbital along the axis of Vzz holds 1.59 electrons, and the two across it 1.57 each on average. These counts move charge from anions to cations, so they compare only between sites with like neighbours, and to about 0.03 electron. In our tests an imbalance of under 0.2 electron followed the gradient poorly.", "At Y1, Y2 and Sn, a coarser mesh of k-points may change the gradient by up to a quarter, or by 0.04 × 10²¹ V/m² where it is small.", "The remaining notes are on the crystal's structure and ground state.", "Another structure of this formula, one built by analogy with a form of Y₃SiS₂, in space group Immm, lies 30 meV per atom below the crystal."]}, "run_times": {"this_property": ["r²SCAN single point with electric field gradients (6 atoms, 3,087 k-points): 5 s on 16 vCPUs (AMD EPYC).", "r²SCAN single point with electric field gradients (6 atoms, 1,458 k-points): 24 s on 4 vCPUs (Intel Xeon).", "r²SCAN single point (6 atoms, 735 k-points): 18 s on 4 vCPUs (Intel Xeon).", "Together these used 4.1 vCPU-minutes."]}}